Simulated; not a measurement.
{"formula": "Zr3RhAu2Al3", "space_group": "P-62m", "property": "plasma frequency and Fermi velocity", "method": {"name": "r²SCAN", "program": "The DFT code and BoltzTraP2 26.3.1", "known_error": "In our tests on 28 metals, its plasma frequencies missed the measured ones by 13% in the median and were mostly too high, most of all in the magnets Fe and FeSn, at 1.7 and 2.6 times the measured."}, "notes": ["BoltzTraP2 interpolated the bands from 126 irreducible k-points. The sums over the Fermi surface are at 300 K, without spin–orbit coupling. The plasma frequency is Drude's, unscreened. All electrons are taken to have one mean free path λ, which isn't calculated. Correlations that make electrons heavier are left out."], "structure": {"cell": {"a": 6.753, "c": 4.12}, "sites": [["Zr", "3f", 0.4082, 0, 0], ["Rh", "1a", 0, 0, 0], ["Au", "2d", "1/3", "2/3", 0.5], ["Al", "3g", 0.7604, 0, 0.5]], "relaxed_in": "r²SCAN", "starting_structure": "a calculated one from the Alexandria database"}, "values": {"plasma_frequency_eV": 2.77, "rms_fermi_velocity_1e5_m_per_s": 3.6, "resistivity_times_mean_free_path_1e-16_ohm_m2": 25.2, "lowest_plasma_frequency_eV": 2.05, "highest_plasma_frequency_eV": 3.82, "resistivity_times_mean_free_path_along_best_axis_1e-16_ohm_m2": 12.4, "resistivity_times_mean_free_path_along_worst_axis_1e-16_ohm_m2": 52.2}, "ground_state": {"method": "r²SCAN", "program": "dft", "energy_above_hull_meV_per_atom": 0, "magnetic_order": "none"}, "notes_on_the_results": {"notes": ["The plasma frequency is 2.05 eV in the ab plane and 3.82 along c, with a root mean square of 2.77. On their own k-mesh, these sums have 0.41 states per eV and atom at the Fermi level.", "The resistivity times λ is 52.2 × 10⁻¹⁶ Ω m² in the ab plane and 12.4 along c, with a harmonic mean of 25.2."]}, "run_times": {"this_property": ["r²SCAN single point with band energies, 2 runs (9 atoms, 360 k-points): 21 s (bands at 48 k-points) and 28 s (bands at 126 k-points) on 4 vCPUs (AMD EPYC).", "r²SCAN single point with band energies (9 atoms, 360 k-points, bands at 320 k-points): 25 s on 16 vCPUs (AMD EPYC).", "BoltzTraP2, band interpolation and Boltzmann transport, 2 runs (9 atoms, 5 bands): 2 s (48 irreducible k-points) and 3 s (126 irreducible k-points) on 4 vCPUs (Intel Xeon).", "Together these used 10 vCPU-minutes."]}}